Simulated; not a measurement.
{"formula": "Sc5Ir4Pd", "space_group": "P4/mmm", "property": "Bader charges", "method": {"name": "r²SCAN, with Bader's analysis of the density", "program": "our DFT code", "known_error": "In our tests on over 100 crystals, our DFT code's and VASP's mean charges of an element differed by 0.01 e in the median, and by about 0.3 e at most, in perchlorates, where our DFT code's match a calculation with all the electrons."}, "notes": ["Sites are numbered by element in the order of the structure's list, and are given only where an element's atoms differ by 0.05 e or more.", "A Bader charge is not an oxidation state: in a salt it's usually smaller, and in an alloy it also counts how the atoms share the space.", "Our own script averages the atoms' charges, and gives any maximum of the density on a bond between two like atoms of a non-metal or metalloid to those atoms.", "Electrons between the atoms, as in an electride, count as an atom's unless the density has a maximum there.", "The values leave out spin–orbit coupling."], "values": {"mean_charges_e": {"Sc": 1.62, "Ir": -1.7, "Pd": -1.34}, "charges_of_unlike_sites_e": {"Ir1": -1.66, "Ir2": -1.73}, "mean_basin_volumes_Å3": {"Sc": 9.7, "Ir": 24.0, "Pd": 23.5}}, "structure": {"cell": {"a": 3.162, "c": 16.843}, "sites": [["Sc", "1a", 0, 0, 0], ["Sc", "2g", 0, 0, 0.196], ["Sc", "2g", 0, 0, 0.3931], ["Ir", "2h", 0.5, 0.5, 0.0983], ["Ir", "2h", 0.5, 0.5, 0.2966], ["Pd", "1d", 0.5, 0.5, 0.5]], "relaxed_in": "r²SCAN", "starting_structure": "a calculated one from the Alexandria database"}, "ground_state": {"method": "r²SCAN", "program": "our DFT code", "energy_above_hull_meV_per_atom": 4, "magnetic_order": "none"}, "run_times": {"this_property": ["Our DFT code, r²SCAN single point with Bader charges (10 atoms, 484 k-points): 23 s on 4 vCPUs (AMD EPYC)."]}}